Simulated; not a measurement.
{"formula": "Sr2MnMoO6", "space_group": "P2_1/c", "property": "surface energy and band edges", "of": {"face": "(0 1 0)", "termination": "O, with O at 0.36 Å beneath it as cut"}, "method": {"name": "r²SCAN+U (U = 1.7 eV on Mn and 2.7 eV on Mo) on a slab, with HSE06 for the band edges that are marked so", "program": "dft", "known_error": "Magnets with a gap are untested, and on ten faces of other crystals ionisation energies were on average 0.8 eV too low in r²SCAN and 0.4 eV off in HSE06, and up to 1.7 and 1.1 too low. No slab in those tests had a U."}, "notes": ["The slab was started in the crystal's magnetic order, and no other was tried at the face.", "The band edges are the crystal's own, and leave out the face's states in the gap.", "The moments are sizes, for each element's outermost atoms, however deep those lie. Each is within a sphere whose radius is about 0.4 of its atom's shortest bond, so a change in that bond at the face changes the value by that alone.", "The cut isn't flat, but goes round some atoms.", "The cut breaks 22.1 Sr–O (2.54 to 3.10 Å) and 8.8 Mn–O (2.15 to 2.16 Å) bonds per nm², for the two new faces together.", "With a U, the d or f electrons at a face may have several states, and no other was sought.", "The slab is bare and stoichiometric. A learned potential (PET-OMat) chose its cut and starting positions, from which r²SCAN+U relaxed it, with its middle held. A reconstruction may have been missed.", "The remaining notes are on the crystal's structure and ground state.", "In our tests on oxides of divalent Mn or Ni, the gap in r²SCAN with a U was mostly too narrow, by up to 1.8 eV.", "r²SCAN+U can choose the wrong magnetic order, or give one to a crystal that really has none."], "caution": "Some of these results are doubtful; see the notes after them.", "values": {"surface_energy_J_per_m2": 0.97, "ionisation_energy_eV": 5.13, "electron_affinity_eV": 3.8, "ionisation_energy_hse06_eV": 5.73, "electron_affinity_hse06_eV": 3.59, "gap_at_face_eV": 1.0, "filled_surface_states_above_valence_top_eV": 0.34, "tensile_surface_stress_averaged_over_directions_N_per_m": 0.5, "outer_atoms_move_out_from_slab_middle_A": {"O": -0.17}, "moment_within_spheres_of_topmost_atoms_μB": {"Mn": 3.91}, "their_moment_within_spheres_in_the_crystal_μB": {"Mn": 4.16}}, "structure": {"cell": {"a": 5.662, "b": 5.676, "c": 9.788, "beta": 125.23}, "sites": [["Sr", "4e", 0.2543, 0.0281, 0.7495], ["Mn", "2a", 0, 0, 0], ["Mo", "2d", 0.5, 0, 0.5], ["O", "4e", 0.2011, 0.0128, 0.2642], ["O", "4e", 0.2655, 0.7047, 0.0321], ["O", "4e", 0.3317, 0.2317, 0.034]], "relaxed_in": "r²SCAN+U (U = 1.7 eV on Mn and 2.7 eV on Mo)", "starting_structure": "a measured one from the Crystallography Open Database", "slab": {"atoms": 120, "thickness_A": 17.0, "surface_cell": {"a": 9.79, "b": 9.81, "gamma": 109.4}}}, "ground_state": {"method": "r²SCAN+U", "program": "dft", "energy_above_hull_meV_per_atom": 0, "magnetic_order": "antiferromagnetic"}, "notes_on_the_results": {"notes": ["The surface stress isn't converged with thickness: a thinner slab gives 0.1 N/m."]}, "run_times": {"this_property": ["The learned potential PET-OMat, first guess at the structure, which DFT may not use (40 atoms): 12 s on 4 vCPUs (Intel Xeon).", "The learned potential PET-OMat, screening and relaxations of candidate slabs, 4 runs: from 78 s (at most 96 atoms, 1 face) to 9.6 min (at most 200 atoms, 9 faces) on 16 vCPUs, summing to 16 min.", "r²SCAN+U relaxation in a fixed cell, 8 runs (spin-polarised, cell with vacuum): from 2.2 min (80 atoms, 4 k-points, 7 steps) to 7.0 min (120 atoms, 6 k-points, 9 steps) on 16 vCPUs (AMD EPYC), summing to 32 min.", "r²SCAN+U single point, 17 runs (spin-polarised): from 21 s (40 atoms, 45 k-points) to 8.3 min (120 atoms, 15 k-points, cell with vacuum) on 16 vCPUs (AMD EPYC), summing to 40 min.", "r²SCAN+U single point with band energies, 5 runs (spin-polarised): from 17 s (40 atoms, 18 k-points, bands at 1 k-point) to 14 min (120 atoms, 15 k-points, bands at 22 k-points, cell with vacuum) on 16 vCPUs (AMD EPYC), summing to 41 min.", "HSE06 single point with band energies (40 atoms, 18 k-points, bands at 5 k-points, spin-polarised): 82 s on 32 vCPUs (AMD EPYC).", "HSE06 single point, 4 runs (80 atoms, spin-polarised, cell with vacuum): from 41 min (3 k-points) to 97 min (4 k-points) on 32 vCPUs (AMD EPYC), summing to 4.7 h.", "Together these used 185 vCPU-hours.", "These runs were for 4 cuts of its faces together."]}}